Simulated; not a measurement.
{"material": "amorphous SiO₂/largely crystalline HfO₂ with an oxide layer of 75% Tc and 25% B", "family": "dipole layers between amorphous silica and largely crystalline hafnia", "design": {"dopant": "B", "codopant": "Tc", "share": 75}, "added_cations_1e14_per_cm2": {"B": 1.81, "Tc": 5.44}, "method": "Learned potentials made this structure. NEP89 quenched the two films, and PET-MAD relaxed them, and then, with every mass set to 25 u, melted the middle of the stack at 5000 K, held it at 3200 K for 4.5 ps, cooled it to 1400 K in 9 ps and then to 100 K, and relaxed it. r²SCAN at 500 eV (PAW, Γ point, dipole correction) then relaxed it for up to 12 steps, towards 0.12 eV/Å. Atoms tagged 0 stayed where the potentials put them, and those tagged 2 moved as one body. The undoped stacks' and crystalline oxides' values were calculated beforehand in the DFT code, with the same PAW files. A threshold shift is the vacuum step of a blank, which is the same stack with a layer of HfO₂, less this stack's. In trials with Tc alone, no chain of bonds joined the silica to the hafnia in 8 of 11 cells. The shift of such a cell is that of two separate faces with the oxide between them, and not of a bonded gate stack.", "check_against_measurements": "This method missed its check: for six elements, differences between mean shifts were 0.32 V off, where 0.25 was allowed and predicting no change gives 0.44. That supports a large change's direction, and not its size. The other quantities are unchecked. No measured shift was compared for B. No measured shift was compared for Tc.", "limits": "There is no silicon channel, gate metal or fixed charge, and the layer was put at the interface by hand. The potentials have no explicit long-range electrostatics. PET-MAD's energies favour large dipoles more than r²SCAN's do, so it probably exaggerates differences between layers. The slab's free faces can set its gap. The melt's height is fixed by an assumed volume for each oxide, which the added thickness mostly repeats.", "note": "This is one small glass. Its step scatters from glass to glass by 0.6 to 1.2 V, depending on the layer, so only the mean of many is a prediction. A state's shares are as the DFT code divides it among the atoms, and another division would give other shares.", "zero_of_the_shifts": "The blank only adds HfO₂ to HfO₂, which should shift nothing, yet its vacuum step lies 0.26 ± 0.05 V from that of the stack with no layer, for an unknown cause. So the zero of these shifts is unsure by about that much, and those from the blank were mostly more negative than the measured ones.", "r2SCAN": {"vacuum_step_hafnia_less_silica_eV": -2.176, "slab_gap_eV": 0.321, "highest_filled_state_shares": {"Si": 0.05, "O": 0.95, "Hf": 0.0, "Tc": 0.0, "B": 0.0}, "lowest_empty_state_shares": {"Si": 0.0, "O": 0.45, "Hf": 0.04, "Tc": 0.51, "B": 0.0}, "threshold_shift_V": 0.393, "largest_force_left_eV_per_angstrom": 0.218, "dopants": {"B": {"effective_coordination_number": 2.94, "oxygen_bond_angstrom": 1.367, "share_of_its_oxygens_on_Si": 0.0, "share_of_its_oxygens_on_Hf": 0.67}, "Tc": {"effective_coordination_number": 3.98, "oxygen_bond_angstrom": 1.732, "share_of_its_oxygens_on_Si": 0.12, "share_of_its_oxygens_on_Hf": 0.44}}, "Si_O_Si_bridges": 45, "oxygens_on_one_Si": 7, "O_O_bonds": 0}, "structure_from_the_learned_potentials": {"cell_angstrom": [10.5, 10.5, 32.0], "elements": "Si Si Si O O Si O Si O O O O O Si O Si O Si O O O Si O O Si O O O O O Si Si Si O Si Si O Si O O O O Si O Si O O O O O Si Si O O O Si Si O O O Si O O Si O O O O O O O O O O Hf O Hf Hf Hf O O Hf O O O O O O Hf Hf O Hf Hf O O Hf Hf O O Hf Hf Hf O O O Hf O Hf O Hf Hf O O O O O Hf O O Hf O O O O O O O O O O Hf O O O O O Hf O O Hf O O O Hf O O O Tc Tc O Tc O O O Tc O O O O O B O O B Tc O O O O O O O O O O Tc", "tags": "01111111100001010101110111110010001100111110011111000000000100001001011121112222112112211221212212122121211122121112112211112121121122212122222111111111111111111111111111111111", "positions_angstrom": [[6.223, 4.49, 6.806], [6.185, 4.362, 9.878], [8.425, 2.576, 10.746], [1.75, 3.874, 14.288], [9.082, 5.668, 18.092], [1.577, 5.973, 10.553], [1.02, 5.015, 9.373], [6.293, 3.485, 18.35], [7.257, 5.114, 14.937], [4.187, 0.811, 6.155], [7.568, 8.087, 6.257], [6.368, 3.982, 8.334], [7.666, 4.291, 6.058], [4.81, 7.145, 12.823], [9.73, 7.758, 7.738], [4.591, 1.438, 12.222], [4.166, 2.169, 8.349], [7.646, 0.85, 13.024], [9.373, 4.705, 7.992], [8.611, 1.874, 12.205], [8.259, 9.841, 13.142], [2.814, 9.524, 12.798], [4.89, 8.663, 6.61], [9.394, 5.829, 15.492], [8.562, 9.226, 11.611], [6.868, 5.776, 10.129], [7.906, 7.838, 11.121], [7.363, 10.334, 11.029], [3.679, 10.112, 8.449], [10.27, 10.38, 7.466], [7.53, 0.21, 9.446], [9.988, 9.17, 8.479], [6.169, 7.696, 7.066], [6.127, 0.39, 8.631], [6.614, 7.345, 10.275], [3.834, 4.424, 11.753], [9.416, 6.224, 5.708], [9.2, 7.764, 6.203], [9.685, 3.506, 10.396], [2.312, 4.872, 11.53], [3.723, 0.334, 12.993], [0.419, 6.944, 11.217], [1.107, 8.409, 10.63], [8.571, 9.499, 9.157], [10.389, 3.931, 9.005], [5.404, 7.611, 11.362], [8.353, 1.595, 9.448], [6.983, 3.309, 10.817], [2.444, 7.269, 10.131], [10.114, 9.28, 11.28], [9.216, 4.729, 6.362], [3.746, 9.859, 6.829], [6.428, 7.874, 8.689], [5.076, 3.48, 6.2], [2.205, 9.547, 6.288], [0.645, 10.102, 6.132], [0.906, 2.618, 6.463], [0.977, 9.071, 9.1], [0.717, 1.18, 5.66], [4.638, 4.391, 10.34], [3.995, 2.358, 6.729], [5.842, 6.102, 6.768], [2.51, 2.918, 6.337], [4.596, 0.791, 9.112], [4.564, 1.01, 10.676], [0.59, 2.769, 8.083], [10.373, 3.712, 5.786], [2.089, 9.49, 11.406], [10.183, 8.895, 5.437], [5.607, 7.192, 14.231], [4.486, 5.534, 12.745], [3.524, 8.111, 13.099], [9.787, 4.57, 24.741], [6.268, 4.553, 21.649], [4.337, 4.387, 20.979], [2.097, 8.822, 21.706], [1.038, 0.435, 25.034], [6.287, 8.343, 26.13], [2.783, 3.097, 26.133], [6.287, 9.817, 24.741], [2.786, 5.839, 20.934], [9.841, 1.877, 22.461], [6.286, 1.845, 24.548], [7.769, 3.282, 18.951], [0.88, 4.569, 16.669], [4.535, 1.8, 26.506], [1.037, 1.805, 26.506], [4.478, 0.414, 22.938], [6.528, 2.575, 22.423], [9.786, 3.099, 26.133], [2.788, 9.82, 24.747], [9.499, 7.258, 22.391], [6.284, 3.096, 26.132], [6.251, 1.096, 21.145], [1.037, 7.053, 26.506], [9.79, 8.348, 26.135], [6.252, 9.933, 22.187], [2.787, 1.847, 24.547], [0.414, 3.888, 19.518], [4.536, 0.433, 25.032], [4.534, 5.682, 25.026], [5.63, 5.85, 15.723], [6.29, 7.094, 24.544], [4.453, 5.8, 22.911], [8.033, 1.8, 26.504], [9.507, 3.498, 18.045], [5.521, 6.448, 20.116], [2.904, 1.712, 22.394], [8.038, 7.05, 26.499], [1.036, 5.686, 25.03], [6.304, 6.573, 22.293], [1.033, 4.247, 26.559], [8.097, 5.936, 22.984], [8.391, 3.123, 22.276], [0.802, 7.121, 17.755], [4.535, 4.241, 26.554], [0.957, 4.861, 21.201], [1.065, 6.268, 22.889], [9.793, 1.849, 24.549], [2.787, 8.346, 26.133], [2.413, 0.619, 20.672], [3.568, 8.083, 19.002], [6.26, 2.079, 17.309], [6.041, 9.112, 19.502], [8.035, 4.243, 26.555], [9.98, 6.182, 20.881], [9.789, 9.82, 24.746], [5.104, 3.443, 19.412], [4.888, 8.228, 22.197], [6.286, 4.567, 24.741], [3.022, 7.22, 22.454], [7.92, 0.513, 22.965], [4.538, 7.048, 26.499], [2.785, 7.097, 24.546], [9.797, 7.099, 24.547], [10.082, 9.179, 21.79], [8.035, 5.682, 25.028], [2.687, 3.258, 17.787], [2.784, 4.569, 24.744], [8.036, 0.432, 25.033], [4.539, 9.49, 26.558], [8.035, 9.492, 26.558], [1.039, 9.495, 26.563], [1.567, 2.074, 19.272], [3.015, 8.538, 16.203], [2.863, 2.188, 15.807], [8.711, 3.651, 16.175], [9.811, 6.814, 17.019], [5.201, 7.752, 18.944], [7.54, 8.226, 21.966], [0.928, 9.906, 20.874], [7.692, 1.33, 14.691], [0.714, 3.324, 22.46], [5.628, 7.312, 17.284], [6.162, 1.757, 15.56], [0.801, 9.295, 19.342], [6.078, 1.282, 12.856], [4.002, 2.932, 12.406], [4.45, 3.051, 22.512], [2.792, 0.956, 17.979], [8.433, 4.791, 15.522], [3.597, 5.209, 15.82], [6.045, 4.694, 17.331], [2.888, 2.006, 17.197], [2.283, 4.028, 15.859], [0.051, 1.88, 17.98], [2.634, 3.16, 20.784], [5.398, 3.122, 14.942], [0.719, 10.005, 16.635], [1.122, 0.671, 22.952], [5.137, 0.451, 15.465], [1.688, 9.784, 13.99], [0.534, 7.594, 15.302], [8.859, 8.191, 17.081], [10.484, 1.061, 20.63], [1.514, 8.981, 15.592]]}, "structure_after_r2SCAN": {"cell_angstrom": [10.5, 10.5, 32.0], "elements": "Si Si Si O O Si O Si O O O O O Si O Si O Si O O O Si O O Si O O O O O Si Si Si O Si Si O Si O O O O Si O Si O O O O O Si Si O O O Si Si O O O Si O O Si O O O O O O O O O O Hf O Hf Hf Hf O O Hf O O O O O O Hf Hf O Hf Hf O O Hf Hf O O Hf Hf Hf O O O Hf O Hf O Hf Hf O O O O O Hf O O Hf O O O O O O O O O O Hf O O O O O Hf O O Hf O O O Hf O O O Tc Tc O Tc O O O Tc O O O O O B O O B Tc O O O O O O O O O O Tc", "tags": "01111111100001010101110111110010001100111110011111000000000100001001011121112222112112211221212212122121211122121112112211112121121122212122222111111111111111111111111111111111", "positions_angstrom": [[6.223, 4.49, 6.806], [6.17, 4.334, 9.875], [8.438, 2.59, 10.698], [2.097, 4.092, 14.394], [9.543, 5.532, 18.33], [1.594, 5.946, 10.54], [1.045, 4.991, 9.362], [6.77, 3.379, 18.244], [7.847, 5.289, 14.928], [4.187, 0.811, 6.155], [7.568, 8.087, 6.257], [6.368, 3.982, 8.334], [7.666, 4.291, 6.058], [4.898, 7.06, 12.815], [9.73, 7.758, 7.738], [4.59, 1.4, 12.225], [4.166, 2.169, 8.349], [7.667, 0.762, 12.797], [9.373, 4.705, 7.992], [8.664, 1.848, 12.121], [8.266, 9.768, 13.104], [2.885, 9.42, 12.826], [4.89, 8.663, 6.61], [9.845, 6.078, 15.798], [8.612, 9.156, 11.589], [6.854, 5.744, 10.141], [7.909, 7.82, 11.07], [7.417, 10.375, 11.053], [3.679, 10.112, 8.449], [10.27, 10.38, 7.466], [7.543, 0.227, 9.423], [9.988, 9.17, 8.479], [6.169, 7.696, 7.066], [6.127, 0.39, 8.631], [6.61, 7.312, 10.244], [3.829, 4.373, 11.754], [9.416, 6.224, 5.708], [9.2, 7.764, 6.203], [9.688, 3.534, 10.396], [2.317, 4.858, 11.543], [3.775, 0.254, 12.993], [0.435, 6.915, 11.196], [1.146, 8.362, 10.606], [8.571, 9.499, 9.157], [10.389, 3.931, 9.005], [5.42, 7.576, 11.35], [8.363, 1.608, 9.403], [6.982, 3.281, 10.803], [2.463, 7.236, 10.104], [10.151, 9.247, 11.274], [9.216, 4.729, 6.362], [3.746, 9.859, 6.829], [6.428, 7.874, 8.689], [5.076, 3.48, 6.2], [2.205, 9.547, 6.288], [0.645, 10.102, 6.132], [0.906, 2.618, 6.463], [0.977, 9.071, 9.1], [0.717, 1.18, 5.66], [4.626, 4.33, 10.342], [3.995, 2.358, 6.729], [5.842, 6.102, 6.768], [2.51, 2.918, 6.337], [4.596, 0.791, 9.112], [4.593, 0.986, 10.681], [0.59, 2.769, 8.083], [10.373, 3.712, 5.786], [2.118, 9.389, 11.463], [10.183, 8.895, 5.437], [5.812, 7.041, 14.152], [4.519, 5.467, 12.735], [3.646, 8.042, 13.175], [10.364, 4.257, 24.669], [6.821, 4.275, 21.548], [4.878, 4.125, 20.92], [2.713, 8.573, 21.623], [1.616, 0.122, 24.962], [6.864, 8.031, 26.059], [3.36, 2.784, 26.061], [6.864, 9.504, 24.67], [3.367, 5.606, 20.866], [10.426, 1.664, 22.4], [6.864, 1.532, 24.476], [8.226, 3.067, 18.818], [1.232, 4.598, 16.84], [5.112, 1.487, 26.434], [1.614, 1.492, 26.434], [5.069, 0.124, 22.843], [7.09, 2.263, 22.359], [10.364, 2.786, 26.062], [3.366, 9.507, 24.676], [10.045, 6.999, 22.345], [6.861, 2.783, 26.061], [6.804, 0.857, 21.02], [1.614, 6.74, 26.435], [10.367, 8.035, 26.063], [6.825, 9.638, 21.974], [3.364, 1.535, 24.476], [0.867, 3.638, 19.56], [5.114, 0.12, 24.961], [5.112, 5.369, 24.955], [6.105, 5.707, 15.616], [6.867, 6.781, 24.472], [5.022, 5.505, 22.836], [8.61, 1.488, 26.433], [10.002, 3.391, 18.003], [6.112, 6.212, 20.013], [3.514, 1.416, 22.316], [8.615, 6.738, 26.428], [1.613, 5.374, 24.959], [6.889, 6.267, 22.232], [1.61, 3.934, 26.488], [8.677, 5.637, 22.914], [8.94, 2.844, 22.197], [1.432, 6.744, 18.325], [5.113, 3.929, 26.482], [1.541, 4.624, 21.171], [1.659, 6.006, 22.835], [10.37, 1.537, 24.478], [3.365, 8.033, 26.061], [2.98, 0.391, 20.594], [4.149, 7.884, 19.008], [6.667, 2.074, 17.077], [6.627, 8.91, 19.634], [8.612, 3.93, 26.484], [10.564, 5.954, 20.853], [10.366, 9.507, 24.675], [5.572, 3.252, 19.288], [5.466, 7.931, 22.135], [6.863, 4.254, 24.669], [3.612, 6.944, 22.397], [8.435, 0.216, 22.874], [5.116, 6.736, 26.428], [3.363, 6.784, 24.474], [10.375, 6.786, 24.475], [10.638, 8.952, 21.764], [8.613, 5.369, 24.957], [3.105, 3.268, 17.832], [3.361, 4.257, 24.673], [8.614, 0.119, 24.962], [5.116, 9.177, 26.486], [8.613, 9.179, 26.487], [1.616, 9.183, 26.491], [2.014, 1.868, 19.236], [3.654, 8.965, 16.229], [3.268, 2.342, 15.786], [9.25, 3.781, 16.161], [10.477, 6.705, 17.463], [5.786, 7.583, 18.944], [8.131, 7.916, 21.869], [1.502, 9.67, 20.897], [7.864, 1.336, 14.514], [1.263, 3.1, 22.457], [6.209, 7.255, 17.278], [6.399, 1.874, 15.346], [1.364, 9.118, 19.338], [6.106, 1.31, 12.862], [3.989, 2.884, 12.428], [5.032, 2.764, 22.436], [3.33, 0.965, 17.875], [8.988, 4.983, 15.61], [3.95, 5.297, 16.005], [6.53, 4.644, 17.297], [3.346, 2.074, 17.166], [2.646, 4.137, 15.966], [0.55, 1.775, 17.882], [3.153, 2.931, 20.766], [5.813, 3.429, 14.892], [1.19, 10.024, 16.772], [1.699, 0.365, 22.855], [5.247, 0.684, 15.298], [1.8, 9.607, 14.081], [1.353, 7.45, 15.901], [9.71, 8.167, 17.723], [11.052, 0.852, 20.571], [2.045, 9.02, 15.772]]}, "run_times": ["melt and quench of 2 cells with the learned potential PET-MAD, 64 runs (176 atoms): 3,810 to 7,221 s each on 4 vCPUs (AMD EPYC).", "r²SCAN relaxation, 127 runs (176 atoms): 197 to 989 s each on 16 vCPUs (AMD EPYC, Intel Xeon).", "HSE06 single point, 3 runs (176 atoms): 1,290 to 1,454 s each on 16 vCPUs (AMD EPYC, Intel Xeon)."]}